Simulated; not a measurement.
{"formula": "C4H6N14Ni", "space_group": "P-1", "property": "refractive index and optical absorption", "method": {"name": "r²SCAN+rVV10 by independent particles, moved to HSE06's gap, without excitons, local fields, phonons or spin–orbit coupling", "program": "dft", "known_error": "We have no test on magnets, and in our tests on 54 other crystals with direct gaps over 1.2 eV, it missed the refractive index measured below the gap by 3% on average."}, "notes": ["In a magnet one shift for all transitions is crude, and those within an ion's own shell, which colour many such crystals, are missing.", "HSE06 can open a false gap in a magnetic chalcogenide, pnictide or intermetallic compound of V, Cr, Fe, Co or Ni that is really a metal, or make a real gap far too wide: in one of our tests three times the measured one.", "The onsets share the error of HSE06's gap. In our tests on 44 magnetic insulators of 3d metals, HSE06 missed the measured gap, mostly an edge of absorption, by 0.7 eV on average, and was usually too wide.", "Coordinates of k are in the reciprocal axes of the conventional cell.", "The remaining notes are on the crystal's structure and ground state.", "r²SCAN makes azides too stable beside N₂. So an azide can seem stable though the real one would release energy by giving off N₂.", "Without a U, the gap in r²SCAN+rVV10 of a compound with moments on an open d shell can be several times too narrow.", "r²SCAN+rVV10 can choose the wrong magnetic order, or give one to a crystal that really has none."], "caution": "The crystal's structure or ground state is in some doubt; see the notes after the results.", "structure": {"cell": {"a": 6.519, "b": 8.875, "c": 9.25, "alpha": 75.61, "beta": 87.78, "gamma": 70.41}, "sites": [["Ni", "1a", 0, 0, 0], ["Ni", "1f", 0.5, 0, 0.5], ["C", "2i", 0.0176, 0.2259, 0.4282], ["C", "2i", 0.2228, 0.2474, 0.8751], ["C", "2i", 0.3238, 0.5264, 0.6579], ["C", "2i", 0.3872, 0.4763, 0.8237], ["N", "2i", 0.0521, 0.4681, 0.3547], ["N", "2i", 0.0916, 0.6136, 0.6248], ["N", "2i", 0.1272, 0.2644, 0.0964], ["N", "2i", 0.1115, 0.8906, 0.2217], ["N", "2i", 0.1273, 0.1835, 0.9905], ["N", "2i", 0.2181, 0.3747, 0.0486], ["N", "2i", 0.2257, 0.207, 0.44], ["N", "2i", 0.2415, 0.3595, 0.3933], ["N", "2i", 0.2636, 0.8904, 0.2854], ["N", "2i", 0.2782, 0.3663, 0.9094], ["N", "2i", 0.2959, 0.8659, 0.922], ["N", "2i", 0.3181, 0.881, 0.7931], ["N", "2i", 0.3363, 0.8895, 0.665], ["N", "2i", 0.419, 0.8803, 0.3527], ["H", "2i", 0.059, 0.8672, 0.55], ["H", "2i", 0.2525, 0.2107, 0.7716], ["H", "2i", 0.3428, 0.5828, 0.8715], ["H", "2i", 0.3681, 0.419, 0.611], ["H", "2i", 0.4106, 0.6088, 0.6026], ["H", "2i", 0.4364, 0.5861, 0.161]], "relaxed_in": "r²SCAN+rVV10", "starting_structure": "a measured one from the Crystallography Open Database"}, "values": {"refractive_index_at_long_wavelengths": 1.83, "electronic_permittivity": 3.34, "refractive_index_at_589_nm": 1.87, "refractive_index_at_589_nm_by_polarisation": {"at 31° from b": 1.69, "at 30° from a": 1.88, "at 25° from c": 2.02}, "birefringence_at_long_wavelengths": 0.287, "birefringence_at_589_nm": 0.323, "abbe_number": 28, "onset_of_direct_absorption_at_1_per_μm_eV": 4.42, "onset_above_band_gap_eV": 0.36, "onset_of_direct_absorption_at_10_per_μm_eV": 4.44, "direct_absorption_at_589_nm_per_μm": 0, "efficiency_of_an_ideal_solar_cell_0.5_μm_thick_by_direct_absorption_percent": 0.0}, "ground_state": {"method": "r²SCAN+rVV10", "program": "dft", "energy_above_hull_meV_per_atom": 362, "magnetic_order": "ferromagnetic", "kind_of_order_is_decided_in_this_method": false}, "notes_on_the_results": {"notes": ["Every transition is moved up by 1.74 eV, which makes the least direct gap 4.42 eV, as in HSE06. The band gap in HSE06 is 4.06 eV, and without a phonon or the flip of a spin nothing is absorbed between the two.", "The transition across r²SCAN+rVV10's least direct gap, at a point near k = (0.32, −0.19, 0.19), is weak: its Kane energy 2|p|²/m is 0.37 eV, as a mean over polarisations. The first transition at that point whose mean Kane energy is 1 eV or more lies 2.40 eV higher. But absorption is strong just above that gap, so the transition across the least direct gap doesn't describe the edge.", "Some polarisation reaches 1 per μm at 4.42 eV, and at 4.88 eV all of them do, a spread of 0.46 eV. The first polarisation lies at 19° from c and the last perpendicular to the ac plane, 88° apart.", "Up to 11 eV, the mean ε₂, smoothed, has peaks of 1.7 at 4.6 eV, 1.8 at 5.1 eV, 4.1 at 7.1 eV and 5.5 at 8.2 eV.", "The remaining notes are on the crystal's structure and ground state.", "The magnetic order is undecided, since the lowest states are too close to rank with confidence."]}, "run_times": {"this_property": ["HSE06 single point with band energies (50 atoms, 18 k-points, bands at 9 k-points, spin-polarised): 2.1 min on 16 vCPUs (AMD EPYC).", "r²SCAN+rVV10 single point with independent-particle optics, 2 runs (50 atoms, 80 k-points, spin-polarised): 2.2 min (1 k-point for the optics, 80 empty bands) and 44 min (130 empty bands) on 16 vCPUs (AMD EPYC).", "Together these used 13 vCPU-hours."]}}